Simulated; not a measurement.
{"formula": "Ba9Ge4O", "space_group": "I4/m", "property": "lattice thermal conductivity", "of": {"temperature_K": 300}, "method": {"name": "the phonons' Boltzmann equation with three-phonon, four-phonon and isotope scattering, and wave-like tunnelling between branches, on forces from r²SCAN", "program": "The DFT code, phono3py 4.13 and FourPhonon 1.3, with our own scripts for the force constants", "known_error": "In our test of r²SCAN near 300 K on 7 crystals with such strongly damped phonons, it was typically a factor of 1.4 from the measured value, and mostly too low."}, "notes": ["The crystal is taken as perfectly ordered, and any mixing of its elements on one kind of site, as in a solid solution, would usually lower the conductivity, and greatly if their masses differ widely.", "The conductivity is a mean over directions, for the perfect lattice as it is at 0 K, whether or not that survives to this temperature.", "The force constants were fitted to the forces in 100 randomly displaced supercells, with Born charges found by perturbation theory with r²SCAN.", "The strongest bonds set the cubic forces' share, which says little of a loosely held atom.", "The carriers' medians are weighted by the heat that each mode carries, and that of the free path needn't be the product of the other two. These medians follow whichever modes still carry the heat, so more scattering can raise them.", "Branches are counted from the lowest at each wavevector.", "The phonons' mesh has 550 wavevectors, and a listed mode's share of the heat is that of all its equivalent wavevectors together. The modes nearest Γ also stand for the longer waves that the mesh misses, so their shares, and those of the lowest frequencies, depend on the mesh.", "Tunnelling between branches is in the conductivity, and is left out of the shares of the heat and of the medians.", "The grains' walls are taken to scatter every phonon. The values by axis within one grain have the bulk crystal's tunnelling.", "An element's sites are numbered in the order in which the structure lists them.", "Wavevectors q are in the reciprocal axes of the conventional cell."], "caution": "Some of these results are doubtful; see the notes after them.", "values": {"conductivity_W_per_m_K": 0.53, "conductivity_by_axis_W_per_m_K": {"a": 0.44, "b": 0.44, "c": 0.7}, "isotopically_pure_conductivity_W_per_m_K": 0.53, "conductivity_in_100_nm_grains_W_per_m_K": 0.44, "conductivity_by_axis_within_one_100_nm_grain_W_per_m_K": {"a": 0.36, "b": 0.36, "c": 0.6}, "frequency_below_which_heat_is_carried_in_100_nm_grains_cm-1": {"50%": 26, "90%": 98}, "percent_of_heat_by_the_lowest_three_branches_in_100_nm_grains": 57, "lattice_thermal_diffusivity_mm2_per_s": 0.47, "isochoric_heat_capacity_MJ_per_m3_K": 1.12, "heat_carriers": {"median_free_path_nm": 19, "median_speed_km_per_s": 1.5, "median_lifetime_ps": 9.8, "percent_of_heat_capacity_that_carries_half_the_heat": 0.42}, "frequency_below_which_heat_is_carried_cm-1": {"50%": 21, "90%": 87}, "percent_of_heat_by_frequency_cm-1": {"0 to 20": 48, "20 to 40": 25, "40 to 60": 7, "60 to 80": 7, "80 to 100": 5, "100 to 120": 2, "120 to 140": 1, "over 140": 4}, "percent_of_heat_by_branch": {"1": 18, "2": 29, "3": 19, "4": 3, "5": 2, "6": 3, "7 to 42": 26}, "modes_that_carry_the_most_heat": [{"branch": 2, "at": "q = (1/5, 0, 0)", "equivalent_wavevectors": 4, "frequency_cm-1": 9, "speed_km_per_s": 1.8, "lifetime_ps": 79, "percent_of_heat": 7.0}, {"branch": 3, "at": "q = (1/5, 0, 0)", "equivalent_wavevectors": 4, "frequency_cm-1": 14, "speed_km_per_s": 2.7, "lifetime_ps": 30, "percent_of_heat": 6.1}, {"branch": 3, "at": "q = (1/5, 0, 1/11)", "equivalent_wavevectors": 8, "frequency_cm-1": 23, "speed_km_per_s": 2.9, "lifetime_ps": 10, "percent_of_heat": 4.5}, {"branch": 2, "at": "q = (0, 0, 1/11)", "equivalent_wavevectors": 2, "frequency_cm-1": 10, "speed_km_per_s": 1.8, "lifetime_ps": 68, "percent_of_heat": 3.6}, {"branch": 1, "at": "q = (0, 0, 1/11)", "equivalent_wavevectors": 2, "frequency_cm-1": 10, "speed_km_per_s": 1.8, "lifetime_ps": 68, "percent_of_heat": 3.6}, {"branch": 2, "at": "q = (1/5, 0, 1/11)", "equivalent_wavevectors": 8, "frequency_cm-1": 13, "speed_km_per_s": 1.7, "lifetime_ps": 24, "percent_of_heat": 3.4}, {"branch": 2, "at": "q = (1/5, 1/5, 0)", "equivalent_wavevectors": 4, "frequency_cm-1": 12, "speed_km_per_s": 1.6, "lifetime_ps": 44, "percent_of_heat": 2.7}, {"branch": 1, "at": "q = (1/5, 0, 0)", "equivalent_wavevectors": 4, "frequency_cm-1": 9, "speed_km_per_s": 1.7, "lifetime_ps": 31, "percent_of_heat": 2.6}], "heat_capacity_weighted_anharmonic_linewidth_percent_of_frequency": 5.9, "cubic_forces_at_classical_thermal_displacements_percent_of_harmonic": 20, "four_phonon_percent_of_heat_carrying_phonons_scattering": 15, "tunnelling_percent_of_conductivity": 31}, "structure": {"cell": {"a": 13.491, "c": 5.591}, "sites": [["Ba", "2a", 0, 0, 0], ["Ba", "8h", 0.1204, 0.3543, 0], ["Ba", "8h", 0.3289, 0.607, 0], ["Ge", "8h", 0.0993, 0.7559, 0], ["O", "2b", 0, 0, 0.5]], "relaxed_in": "r²SCAN", "starting_structure": "a calculated one, made by putting other elements into a structure from the Materials Project or the Crystallography Open Database and relaxing it with the learned potential PET-OMat"}, "ground_state": {"method": "r²SCAN", "program": "dft", "energy_above_hull_meV_per_atom": 31, "magnetic_order": "none"}, "notes_on_the_results": {"notes": ["The conductivity would be 14% higher without four-phonon scattering, and unchanged in the relaxation-time approximation.", "Our own correction for the longest sound waves, which phono3py's mesh samples poorly, gives 12% of the conductivity.", "Tunnelling isn't calculated again for the mean values without four-phonon scattering, with one isotope of each element and in grains, but is held at 0.16 W/(m K).", "By the fitted force constants, the lowest optical mode at Γ is 32 cm⁻¹, moving the atoms mostly along c, with 82% of its kinetic energy on Ba (61% on Ba3 and 21% on Ba2) and 18% on Ge; and the lowest mode of the waves that double the cell, at q = (1/2, 0, 1/2), is 20 cm⁻¹, with 97% of its kinetic energy on Ba (43% on Ba2 and 42% on Ba3). Under 40 cm⁻¹ the fit can be off by tens of cm⁻¹, and can hide a weak instability.", "At 300 K its phonons are strongly damped. Heat then also shifts their frequencies, which is left out, and can change the value by a third or more.", "A separate calculation of its harmonic spectrum, by frozen waves, found no imaginary mode at its own wavevectors.", "The remaining notes are on the crystal's structure and ground state.", "In r²SCAN, a gap as narrow as this crystal's is often half the real one, or less."]}, "run_times": {"this_property": ["Drawing of randomly displaced supercells: 2 s on 4 vCPUs (AMD EPYC).", "r²SCAN single point, 104 runs: from 16 s (42 atoms, 2×2×2 k-mesh) to 3.1 min (70 atoms, 32 k-points) on 16 vCPUs, summing to 94 min.", "r²SCAN DFPT permittivity and Born charges with their ground state (14 atoms, 81 k-points, further k-points of its own for the field's response): 1.9 min on 16 vCPUs (AMD EPYC).", "phono3py and FourPhonon, phonon Boltzmann transport with three-phonon scattering and randomly sampled four-phonon processes, after a fit of force constants to given forces (14 atoms, 550 three-phonon q-points): 5.5 min on 16 vCPUs (AMD EPYC).", "Together these used 27 vCPU-hours."]}}